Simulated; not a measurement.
{"formula": "TiNbMnFe", "space_group": "F-43m", "property": "relaxed structure and formation energy", "method": {"name": "r²SCAN", "program": "dft", "known_error": "On alloys and other crystals with few anions or none in our tests, it missed measured formation enthalpies by 0.05 eV per atom and volumes by 1.5% on average. Its competing phases and elements may have used any of our builds. Put on one zero, their energies agreed within 0.13 meV per atom in nine of ten, but about one magnetic run in fifty ended in another state."}, "notes": ["A learned potential took the relaxation's first steps, and DFT finished it. No distortion of lower symmetry was looked for, except any that an order of spins or orbitals brings, so the crystal may be unstable against one.", "In our tests the cohesive energies of 22 transition metals missed by 0.4 eV per atom on average, and a compound carries its elements' errors in proportion.", "The states at the Fermi level are averaged over about 0.1 eV.", "Our list of phases has no other structure of this formula, so none was compared.", "r²SCAN puts the magnetic metals Cr, Fe and Co too low in energy beside many of their compounds, so one that has been made can seem unstable, most of all where that element is among its competing phases. In our tests, the formation energies of CoSb, Co₂P, Zr₂Co, HfCo₂, FeGe, FeSi and Cr₃Si lay about 0.1 to 0.2 eV per atom above measured ones, but those of Pt's alloys with Cr or Fe (CrPt₃, FePt, FePt₃ and Fe₃Pt) lay about as far below."], "values": {"formation_energy_eV_per_atom": -0.081, "energy_above_hull_meV_per_atom": 54, "cohesive_energy_eV_per_atom": 4.83, "band_gap_eV": 0.0, "states_at_fermi_level_per_eV_per_atom": 0.26, "unenhanced_sommerfeld_coefficient_mJ_per_K2_per_mol_of_atoms": 0.61, "density_g_per_cm3": 7.75, "volume_Å3_per_atom": 13.47, "magnetic_order": "none", "dimensions_of_bonding": 3, "is_polar": false, "nearest_neighbours_Å": {"Nb–Mn": 2.6, "Ti–Fe": 2.6, "Ti–Mn": 2.6}, "neighbours": {"Ti": "4 Mn at 2.60 Å, 4 Fe at 2.60 Å and 6 Nb at 3.00 Å", "Nb": "4 Mn at 2.60 Å, 4 Fe at 2.60 Å and 6 Ti at 3.00 Å", "Mn": "4 Nb at 2.60 Å, 4 Ti at 2.60 Å and 6 Fe at 3.00 Å", "Fe": "4 Ti at 2.60 Å, 4 Nb at 2.60 Å and 6 Mn at 3.00 Å"}, "lowest_mixture_of_other_formulas": [{"formula": "TiFe", "space_group": "Pm-3m", "share_of_atoms": 0.5, "formation_energy_eV_per_atom": -0.228, "structure_is_from": "the Materials Project"}, {"formula": "NbMn2", "space_group": "P6_3/mmc", "share_of_atoms": 0.375, "formation_energy_eV_per_atom": -0.055, "structure_is_from": "the Materials Project"}, {"formula": "Nb", "share_of_atoms": 0.125}], "energy_above_that_mixture_meV_per_atom": 54}, "structure": {"cell": {"a": 5.996}, "sites": [["Ti", "4a", 0, 0, 0], ["Nb", "4b", 0.5, 0.5, 0.5], ["Mn", "4c", 0.25, 0.25, 0.25], ["Fe", "4d", 0.75, 0.75, 0.75]], "relaxed_in": "r²SCAN", "before_relaxation": {"source": "a calculated one from the Alexandria database", "space_group": "F-43m", "cell": {"a": 6.029}, "sites": [["Ti", "4a", 0, 0, 0], ["Nb", "4b", 0.5, 0.5, 0.5], ["Mn", "4c", 0.25, 0.25, 0.25], ["Fe", "4d", 0.75, 0.75, 0.75]]}}, "notes_on_the_results": {"notes": ["The hull is built from a list of measured and predicted phases of these elements, in the same method. Most of those were relaxed by a learned potential and then loosely by DFT, which in a few left the potential's cell as it was. Where a further search of such a phase's structure and magnetic order ended lower and lowers the hull, that result counts.", "The formation energy is relative to ω-Ti (lower in r²SCAN than its usual form), bcc Nb, antiferromagnetic δ-Mn (lower in r²SCAN than its usual form) and ferromagnetic bcc Fe.", "No lower state came from starting with parallel or opposed spins.", "Its electrons could fill whole bands, but these overlap the next by at least 0.78 eV."]}, "run_times": {"relaxation_and_ground_state": ["The learned potential PET-OMat, first guess at the structure, which DFT may not use (4 atoms): 8 s on 4 vCPUs (AMD EPYC).", "r²SCAN single point, 19 runs: from 5 s (4 atoms, 9×9×9 k-mesh, light settings) to 71 s (16 atoms, 216 k-points, spin-polarised, light settings) on 4 vCPUs (AMD EPYC), summing to 6.9 min.", "r²SCAN relaxation, 3 runs: from 8 s (4 atoms, 9×9×9 k-mesh, 5 steps) to 21 s (8 atoms, 392 k-points, 5 steps) on 4 vCPUs (AMD EPYC), summing to 43 s.", "r²SCAN relaxation, 4 runs (8 atoms, spin-polarised): from 20 s (338 k-points, 7 steps) to 24 s (294 k-points, 8 steps) on 16 vCPUs (AMD EPYC), summing to 88 s.", "r²SCAN single point, 2 runs (spin-polarised, light settings): 15 s (4 atoms, 8×8×8 k-mesh) and 4.7 min (8 atoms, 256 k-points) on 4 vCPUs (AMD EPYC).", "r²SCAN single point with band energies (4 atoms, 9×9×9 k-mesh, bands at 145 k-points): 11 s on 4 vCPUs (AMD EPYC).", "Together these used 75 vCPU-minutes."]}}